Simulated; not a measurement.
{"step": "MoCl5* + H* → MoCl4* + HCl*", "covered_by": "H*, 9 in the cell, or 7.3 a nm²", "face": "tetragonal MoSi₂(112)", "about": "Part of a network of reactions for the thermal atomic layer deposition of MoSi2 on itself. The slab was cut from the crystal at rev-vdW-DF2's lattice (a = 3.215, c = 7.867 Å), and is 8.3 Å thick, with its lowest 57% of atoms held and Si outermost. In rev-vdW-DF2 it had the lowest surface energy of 19 endings of 9 low-index faces that aren't polar, each in its smallest cell, at chemical potentials midway between those of the film's equilibria with its two neighbouring solids. In rev-vdW-DF2's tests of this slab with Cl, CO and an adatom, a finer k-mesh than the energies' moved an energy of adsorption by up to 0.02 eV (1.8%), a wider cell (where the site was the same) by 0.03 eV (2.3%), and more held layers by 0.09 eV (7.4%), where the percentages are of those energies' mean size. Its outer atoms shift off their symmetric places, in patterns that lie within 0.02 eV a cell of one another. The film is taken to be this form of the crystal, though it may grow in another, or be amorphous.", "method": "Plane-wave PAW DFT in our DFT code. rev-vdW-DF2 made the structures and vibrations, from starts that learned potentials proposed, and r²SCAN+rVV10, optB88-vdW and RPBE are single points on those structures. optB88-vdW is close kin to rev-vdW-DF2, so their agreement shows little. RPBE has no dispersion, so it binds large fragments too weakly, to the slab and to each other. A star marks what is adsorbed. Energies are electronic, with no zero-point energy unless they say so. PET-MAD ran with D3 dispersion. The slab is Mo24Si60, with its lowest 48 atoms held, in a cell of 1.24 nm² by 25 Å, with a dipole correction. Its k-mesh is 2×2 shifted for structures and 3×3 for energies, which are extrapolated from a Gaussian smearing of 0.2 eV. Each energy had a search for lower electronic states. rev-vdW-DF2's also tested for a magnet, and the other methods have spin only where it found one. In a bond or a structure the slab's atoms are marked (s) and the layer's (l), and z is from the slab's highest atom under the layer alone. Atoms count as bonded within 1.22 times the sum of their covalent radii plus 0.1 Å, and hollows of different stacking aren't told apart. Wavenumbers are with the slab held still, so by the reduced mass the stretch of a bond to one of its atoms is too low, by up to about half where that atom is much the lighter. The layer is held still too, so the stretch of a heavy atom's bond to one of its light atoms can be several times too low. The layer's copies are spectators, and whatever the equation names is added to them. Every structure has that same count, which stay whole on the slab but are arranged anew, and its energy is taken against the layer alone, as its own search arranged it, which needn't be the lowest way. What is added can squeeze the spectators into the rest of a small cell, which can cost more than on a wide face at this coverage. Only a metal atom that is added, bare or in a complex, may bond to spectators, and not if one of its ligands is their like. Any other bond to one counts as another species, and so as another step. Whether such a layer would form, or last at a process's temperature, isn't tested here. Each reactant and product is at its lowest found, in a cell of its own with the whole layer. But MoCl5* was sought by landing the free molecule, so a lower form may lie behind a barrier. A path may pass through such a form, and the values still count from the given one.", "the_layer_alone_in_rev-vdW-DF2": {"copies_by_their_bonds": {"H to 1 Si": 6, "H to 1 Mo and 1 Si": 3}}, "search": "The learned potential PET-MAD began 36 scans and 80 guesses with the bonds half made, tried tops in 96 further arrangements of the spectators, and refined the lowest. DFT tried 1 of its lowest paths, and a lower one may exist. Moves between sites, of the spectators too, are taken to be faster than the step.", "known_errors": ["Against 15 barriers of small molecules on Ru, Rh, Ir and NiAl, derived from measurements (three are those of functionals that match molecular beams, one of them RPBE), the mean absolute error was 0.41 eV (46% of the mean size) in rev-vdW-DF2, 0.50 (55%) in r²SCAN+rVV10, 0.35 (39%) in optB88-vdW and 0.16 (18%) in RPBE. On average rev-vdW-DF2 put the 7 from the gas 0.56 eV (77%) too low, the 5 splittings on the surface 0.29 eV (31%) too low and the 3 recombinations 0.28 eV (22%) too high. In rev-vdW-DF2, 29 differences between them of over 0.2 eV (0.87 on average) were 58% off, and 86% had the right sign. So rev-vdW-DF2 missed our pass mark (0.2 eV and 25%, with differences under 50% off and 85% right in sign). RPBE met it. Trends between faces are barely tested. No measured case had a halogen, a precursor or a large ligand, or was on Mo or a silicide.", "In all 26 whole reactions that were checked against tabulated enthalpies (of metal halides, carbonyls and RuO₄), all four methods put the way from the gaseous precursor to the film too far uphill, by a mean 1.6 to 1.9 eV a molecule (47% to 57% of the mean size). Their spread doesn't show this error, and how it's shared among the steps is unknown.", "That check is of clean faces. Among spectators only two values were checked, water's binding among O on Ru and CO's barrier to burning among O on Rh (with 0.44 of a layer, against the measured 0.5), and the mean absolute error was 0.18 eV (20% of the mean size) in rev-vdW-DF2, 0.33 (37%) in r²SCAN+rVV10, 0.18 (21%) in optB88-vdW and 0.27 (30%) in RPBE. These are too few for a pass.", "A lower arrangement may exist. A fragment that is no step's reactant has seldom had such a start.", "Of 161 random states and tops on covered faces, a search twice as long from another seed found one lower by over 0.1 eV for 29 (18%), by 1.12 eV at most, and only a higher one for 25. It found one for 1 of the 2 that had none.", "In 14 random cases with no spin in the narrower cells, VASP's r²SCAN+rVV10 gave the saddles' heights over their two ends within 0.008 eV of this program's on average (1.0% of their mean size), and 0.04 eV at worst."], "outcome": "The top is a saddle that was converged on DFT's forces, with a negative curvature along its mode. DFT relaxations from its two sides gave the structures before and after it. Those could stop at 0.05 eV/Å, so either may be a shelf and no true minimum. It's the highest point of a path of several stages, not all of which DFT followed.", "top_above_the_reactants_eV": {"covered": {"rev-vdW-DF2": 1.91, "r²SCAN+rVV10": 2.48, "optB88-vdW": 1.91, "RPBE": 2.03, "range": "0.57 eV, 27% of their mean size (0.57 eV without RPBE)"}}, "rates": {"about": "By transition-state theory, at kT/h over the highest in free energy of the top and the two sides, with no tunnelling, diffusion or count of equivalent paths. Where two fragments meet, a constant is per site, and is to be multiplied by both coverages. The adsorbate's atoms vibrate harmonically on a rigid slab, with imaginary modes and those under 50 cm⁻¹ raised to that, which understates the entropy of what is loosely bound. They leave out the layer's own vibrations and the entropy of its arrangements. The products apart have no energy here, so no rise to them is counted.", "°C": [200, 300, 400], "forward": {"rev-vdW-DF2_zero_point_change_to_the_top_eV": -0.03, "rev-vdW-DF2_prefactor_over_the_top_at_300_°C_per_s": "5.7e+12", "log10_rate_constant_per_s": {"rev-vdW-DF2": [-7.3, -3.8, -1.3], "r²SCAN+rVV10": [-13.3, -8.7, -5.5], "optB88-vdW": [-7.3, -3.7, -1.2], "RPBE": [-8.6, -4.8, -2.2], "range": [6.0, 5.0, 4.3], "range_without_RPBE": [6.0, 5.0, 4.3]}}}, "in_rev-vdW-DF2": {"apart": {"MoCl5*": "Mo to 1 Mo and 1 Si; Cl to 1 Si (×3)", "H*": "H to 1 Si", "MoCl4*": "Mo to 2 Si; Cl to 1 Si (×2)"}, "along_the_path": {"before": {"eV_against_the_top_on_the_structures_mesh": -0.13, "parting_Mo1–Cl4_Å": 2.6, "forming_Cl4–H7_Å": 1.38, "bonded": "Mo to 1 Mo and 2 Si; Cl to 1 Si (×3)"}, "top": {"eV_against_the_top_on_the_structures_mesh": 0.0, "parting_Mo1–Cl4_Å": 3.3, "forming_Cl4–H7_Å": 1.32, "bonded": "Mo to 1 Mo and 2 Si; Cl to 1 Si (×3)"}, "after": {"eV_against_the_top_on_the_structures_mesh": -0.33, "parting_Mo1–Cl4_Å": 4.7, "forming_Cl4–H7_Å": 1.32, "bonded": "Mo to 1 Mo and 2 Si; Cl to 1 Si (×3)"}}, "at_the_top": {"bonds_to_the_slab_Å": {"Mo1–Si(s)": [2.39, 2.48], "Mo1–Mo(s)": [3.23], "Cl2–Si(s)": [2.18], "Cl3–Si(s)": [2.32], "Cl5–Si(s)": [2.32]}, "own_bonds_Å": {"Mo1–Cl2": 2.65, "Mo1–Cl3": 2.6, "Mo1–Cl5": 2.59, "Mo1–Cl6": 2.34, "Cl4–H7": 1.32}, "bader_charge_e": -1.42, "bader_charges_e": {"Mo1": 0.99, "Cl2": -0.65, "Cl3": -0.62, "Cl4": -0.3, "Cl5": -0.6, "Cl6": -0.5, "H7": 0.26}, "work_function_eV": {"the_layer_alone": 4.85, "with_it": 5.5}, "wavenumbers_cm-1": "57i 40 64 71 85 91 99 123 148 150 161 165 191 194 233 246 281 305 349 405 2442", "to_the_nearest_spectators_Å": ["H7–H(l) 2.44", "Cl5–H(l) 2.81", "Cl3–H(l) 2.84"]}}, "notes": ["MoCl5* is bound differently on the clean face (Mo to 2 Mo and 2 Si; Cl to 1 Si (×4)), so the two faces' values are of unlike states.", "The clean face's top is no saddle."], "doubts": ["Some of these results are doubtful; see the notes after them."], "notes_on_the_results": {"doubts": ["On PET-MAD 10 of 56 starts of MoCl5* broke up, so it may split where it reaches the slab, as most of those starts put it in a ready hole in the layer. Its state is only the lowest that stayed whole.", "In rev-vdW-DF2 2 of 5 starts of MoCl5* on the clean face didn't stay as they were. The lowest of those became MoCl* + 4 Cl*, 2.13 eV below the given state, which may be short-lived.", "On PET-MAD 25 of 112 starts of MoCl4* on the clean face broke up, so it may split as it lands. Its state is only the lowest that stayed whole.", "The top, with the layer, moves an atom of the slab by about 0.79 Å, so it doesn't simply lie on the face as that was cut.", "The new bond has already formed in the minimum before this top. DFT didn't follow the way there, so the barrier may be too low."]}, "run_times": ["a search for a fragment's layers with the learned potential PET-MAD (113 atoms): 2,880 s on 16 vCPUs (AMD EPYC).", "anneals by molecular dynamics, and relaxations with a learned potential, and not DFT (93 atoms): 134 s on one shared H100.", "relaxations with a learned potential, and not DFT (93 atoms): 2 s on one shared H100.", "rev-vdW-DF2 relaxation of a slab in our DFT code, 5 runs (93 atoms): 46 to 95 s each on 16 vCPUs (AMD EPYC, Intel Xeon).", "rev-vdW-DF2 single point on a slab in our DFT code, with a search for lower electronic states, 4 runs (93 to 100 atoms): 22 to 754 s each on 16 vCPUs (AMD EPYC, Intel Xeon).", "a search for a fragment's poses with the learned potential PET-MAD (90 atoms): 1,091 s on 16 vCPUs (AMD EPYC).", "a search for a step's saddles with the learned potential PET-MAD, 2 runs (91 to 100 atoms): 4,392 to 5,176 s each on 16 vCPUs (AMD EPYC).", "a search for a fragment's poses among spectators with the learned potential PET-MAD (99 atoms): 912 s on 16 vCPUs (AMD EPYC).", "rev-vdW-DF2 search for a saddle and its ends in our DFT code, with the learned potential PET-MAD choosing the steps (100 atoms): 597 s on 16 vCPUs (AMD EPYC).", "r²SCAN+rVV10 single point on a slab in our DFT code, with a search for lower electronic states, 2 runs (93 to 100 atoms): 157 to 179 s each on 16 vCPUs (AMD EPYC).", "optB88-vdW single point on a slab in our DFT code, with a search for lower electronic states, 2 runs (93 to 100 atoms): 42 to 52 s each on 16 vCPUs (AMD EPYC).", "RPBE single point on a slab in our DFT code, with a search for lower electronic states, 2 runs (93 to 100 atoms): 32 to 68 s each on 16 vCPUs (AMD EPYC, Intel Xeon).", "rev-vdW-DF2 force constants of an adsorbate by finite differences in our DFT code, 2 runs (100 atoms): 172 to 577 s each on 16 vCPUs (AMD EPYC, Intel Xeon)."]}